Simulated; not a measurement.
{"material": "amorphous Ho₀.₇Al₀.₃O₁.₅ on GaN", "family": "amorphous insulators on GaN and silicon carbide", "design": {"channel": "GaN", "host": "Ho", "guest": "Al", "share": 0.3, "nitrogen": 0}, "what": "one periodic stack of amorphous Ho₀.₇Al₀.₃O₁.₅ and GaN(0001), with two interfaces", "formula": "Al13Ga120Ho31H18N120O75", "method": "Quenched from the melt with the learned potential PET-MAD, and partly relaxed in r²SCAN (our DFT code) with the channel's inner planes held. The barriers use this stack's line-up, HSE06 edges for the channel, and dielectric-dependent PBE0 edges for the vibrating glass. The channel is two mirrored halves, whose backs are capped with hydrogen and face each other across a gap.", "check_against_measurements": {"summary": "Barriers for holes were compared with 18 photoemission values from three groups, mostly of simple oxides on GaN. A change of insulator within one group's values was 0.63 eV off, against 1.03 eV for predicting no change, but among the metal oxides alone it was hardly better than predicting no change. Barriers for electrons failed the same check (1.6 eV off, no better than no change), and oxynitrides, the interface's own dipole and the other properties are unchecked.", "properties": {"barrier for holes": {"bar": "missed, with an error in a change of 0.63 eV, where 0.5 was allowed and predicting no change gives 1.03", "least_change_taken_as_resolved": "0.65 eV"}}, "failed": {"barrier for electrons": "an error in a change of 1.63 eV, against a bar of 0.50 and 1.60 for predicting no change"}}, "known_limit": "Against 12 measured cases on GaN and SiC, ten of this method's conduction edges were within about 0.8 eV, as often high as low. MgO's was about 3 eV too low, and that of an oxide of Al and Ti 1.5 eV too high. So a change in the barrier for electrons between insulators was no better than predicting none. Where our DFT code holds a lanthanide's 4f shell in the core, it uses pslibrary's PAW files with an added f projector. That projector was set by agreement with VASP, so a repeat in VASP isn't wholly independent.", "caveats": ["The learned potential treated Ho as Y. DFT has Ho with its 4f shell in the core, so the edges leave out any 4f levels.", "By our own rule, a cell is partly crystallised if its cations' strongest Bragg peak is over half a perfect crystal's. Glassy ones have 0.15 to 0.4 of it, and some lie between.", "The hybrid's gaps of these glasses can miss those of real films by about 2 eV either way. Silica's is 9.9 eV against a measured 8.9 (Afanas'ev and Stesmans, 2000), and MgO's barriers on GaN are 2.3 eV for holes and 0.1 for electrons, against a measured 1.2 and 2.8 (Supardan and colleagues, 2019)."], "quench_ps": 13.8, "partly_crystallised": false, "strongest_bragg_peak_of_the_cations": 0.25, "barriers_ev": {"electrons": 1.915, "holes": 0.994}, "r2scan_gap_at_one_k_point_ev": 2.366, "largest_force_left_ev_angstrom": 0.095, "structure_from_learned_potential": {"lattice_angstrom": [[9.567, 5.524, 0.0], [-9.567, 5.524, 0.0], [0.0, 0.0, 46.545]], "sites_fractional": [["Ga", 0.006, 0.4981, 0.6026], ["Ga", 0.1721, 0.8367, 0.6023], ["Ga", 0.0054, 0.9985, 0.6036], ["Ga", 0.1733, 0.3307, 0.6031], ["Ga", 0.3327, 0.667, 0.6008], ["Ga", 0.3351, 0.1656, 0.6063], ["Ga", 0.5012, 0.5013, 0.6025], ["Ga", 0.6648, 0.8302, 0.6038], ["Ga", 0.5073, 0.0029, 0.6061], ["Ga", 0.6692, 0.3386, 0.6042], ["Ga", 0.8384, 0.6681, 0.6023], ["Ga", 0.8366, 0.1661, 0.5946], ["N", 0.167, 0.667, 0.5881], ["N", 0.3422, 0.0045, 0.5902], ["N", 0.1705, 0.1639, 0.5894], ["N", 0.3341, 0.4988, 0.5881], ["N", 0.5036, 0.8372, 0.5895], ["N", 0.4997, 0.3326, 0.5901], ["N", 0.67, 0.6676, 0.5891], ["N", 0.8337, 0.9963, 0.5898], ["N", 0.6705, 0.1703, 0.5896], ["N", 0.838, 0.4994, 0.5894], ["N", 0.0043, 0.8347, 0.5883], ["N", 0.0057, 0.3317, 0.5886], ["Ga", 0.1667, 0.6672, 0.5467], ["Ga", 0.3348, 0.0013, 0.548], ["Ga", 0.1679, 0.1661, 0.5476], ["Ga", 0.3337, 0.4997, 0.5467], ["Ga", 0.5007, 0.8346, 0.5474], ["Ga", 0.499, 0.3326, 0.5478], ["Ga", 0.6669, 0.6664, 0.5472], ["Ga", 0.8334, 0.997, 0.5465], ["Ga", 0.6645, 0.1669, 0.5467], ["Ga", 0.8338, 0.4998, 0.5474], ["Ga", 0.0008, 0.8334, 0.5469], ["Ga", 0.003, 0.3354, 0.546], ["N", 0.0, 0.5, 0.5333], ["N", 0.1667, 0.8333, 0.5333], ["N", 0.0, 0.0, 0.5333], ["N", 0.1667, 0.3333, 0.5333], ["N", 0.3333, 0.6667, 0.5333], ["N", 0.3333, 0.1667, 0.5333], ["N", 0.5, 0.5, 0.5333], ["N", 0.6667, 0.8333, 0.5333], ["N", 0.5, 0.0, 0.5333], ["N", 0.6667, 0.3333, 0.5333], ["N", 0.8333, 0.6667, 0.5333], ["N", 0.8333, 0.1667, 0.5333], ["Ga", 0.0, 0.5, 0.4912], ["Ga", 0.1667, 0.8333, 0.4912], ["Ga", 0.0, 0.0, 0.4912], ["Ga", 0.1667, 0.3333, 0.4912], ["Ga", 0.3333, 0.6667, 0.4912], ["Ga", 0.3333, 0.1667, 0.4912], ["Ga", 0.5, 0.5, 0.4912], ["Ga", 0.6667, 0.8333, 0.4912], ["Ga", 0.5, 0.0, 0.4912], ["Ga", 0.6667, 0.3333, 0.4912], ["Ga", 0.8333, 0.6667, 0.4912], ["Ga", 0.8333, 0.1667, 0.4912], ["N", 0.1667, 0.6667, 0.4775], ["N", 0.3333, 1.0, 0.4775], ["N", 0.1667, 0.1667, 0.4775], ["N", 0.3333, 0.5, 0.4775], ["N", 0.5, 0.8333, 0.4775], ["N", 0.5, 0.3333, 0.4775], ["N", 0.6667, 0.6667, 0.4775], ["N", 0.8333, 1.0, 0.4775], ["N", 0.6667, 0.1667, 0.4775], ["N", 0.8333, 0.5, 0.4775], ["N", 0.0, 0.8333, 0.4775], ["N", 1.0, 0.3333, 0.4775], ["Ga", 0.1667, 0.6667, 0.4354], ["Ga", 0.3333, 1.0, 0.4354], ["Ga", 0.1667, 0.1667, 0.4354], ["Ga", 0.3333, 0.5, 0.4354], ["Ga", 0.5, 0.8333, 0.4354], ["Ga", 0.5, 0.3333, 0.4354], ["Ga", 0.6667, 0.6667, 0.4354], ["Ga", 0.8333, 1.0, 0.4354], ["Ga", 0.6667, 0.1667, 0.4354], ["Ga", 0.8333, 0.5, 0.4354], ["Ga", 0.0, 0.8333, 0.4354], ["Ga", 1.0, 0.3333, 0.4354], ["N", 0.0, 0.5, 0.4217], ["N", 0.1667, 0.8333, 0.4217], ["N", 0.0, 0.0, 0.4217], ["N", 0.1667, 0.3333, 0.4217], ["N", 0.3333, 0.6667, 0.4217], ["N", 0.3333, 0.1667, 0.4217], ["N", 0.5, 0.5, 0.4217], ["N", 0.6667, 0.8333, 0.4217], ["N", 0.5, 0.0, 0.4217], ["N", 0.6667, 0.3333, 0.4217], ["N", 0.8333, 0.6667, 0.4217], ["N", 0.8333, 0.1667, 0.4217], ["Ga", 0.0, 0.5, 0.3796], ["Ga", 0.1667, 0.8333, 0.3796], ["Ga", 0.0, 0.0, 0.3796], ["Ga", 0.1667, 0.3333, 0.3796], ["Ga", 0.3333, 0.6667, 0.3796], ["Ga", 0.3333, 0.1667, 0.3796], ["Ga", 0.5, 0.5, 0.3796], ["Ga", 0.6667, 0.8333, 0.3796], ["Ga", 0.5, 0.0, 0.3796], ["Ga", 0.6667, 0.3333, 0.3796], ["Ga", 0.8333, 0.6667, 0.3796], ["Ga", 0.8333, 0.1667, 0.3796], ["N", 0.1667, 0.6667, 0.3659], ["N", 0.3333, 1.0, 0.3659], ["N", 0.1667, 0.1667, 0.3659], ["N", 0.3333, 0.5, 0.3659], ["N", 0.5, 0.8333, 0.3659], ["N", 0.5, 0.3333, 0.3659], ["N", 0.6667, 0.6667, 0.3659], ["N", 0.8333, 1.0, 0.3659], ["N", 0.6667, 0.1667, 0.3659], ["N", 0.8333, 0.5, 0.3659], ["N", 0.0, 0.8333, 0.3659], ["N", 1.0, 0.3333, 0.3659], ["H", 0.3333, 1.0, 0.3439], ["H", 0.1667, 0.1667, 0.3439], ["H", 0.3333, 0.5, 0.3439], ["H", 0.5, 0.8333, 0.3439], ["H", 0.6667, 0.6667, 0.3439], ["H", 0.6667, 0.1667, 0.3439], ["H", 0.8333, 0.5, 0.3439], ["H", 0.0, 0.8333, 0.3439], ["H", 1.0, 0.3333, 0.3439], ["Ga", 0.0013, 0.4953, 0.9979], ["Ga", 0.1724, 0.8381, 0.9981], ["Ga", 0.9988, 0.9963, 0.9986], ["Ga", 0.167, 0.3296, 0.9991], ["Ga", 0.327, 0.659, 0.9969], ["Ga", 0.3396, 0.17, 0.9996], ["Ga", 0.5001, 0.5047, 0.9988], ["Ga", 0.6696, 0.8337, 0.0008], ["Ga", 0.5009, 0.9997, 0.008], ["Ga", 0.6675, 0.3385, 0.0011], ["Ga", 0.8375, 0.6664, 0.0008], ["Ga", 0.8342, 0.1654, 0.0023], ["N", 0.1663, 0.6672, 0.0121], ["N", 0.335, 0.0011, 0.0146], ["N", 0.1671, 0.1618, 0.0125], ["N", 0.3305, 0.4978, 0.0134], ["N", 0.4977, 0.8291, 0.0126], ["N", 0.5013, 0.3386, 0.0143], ["N", 0.6693, 0.6669, 0.014], ["N", 0.8354, 0.9987, 0.0146], ["N", 0.6672, 0.1683, 0.0145], ["N", 0.839, 0.5012, 0.014], ["N", 0.0056, 0.8363, 0.0134], ["N", 0.002, 0.333, 0.0141], ["Ga", 0.1665, 0.6665, 0.0545], ["Ga", 0.3311, 1.0, 0.0567], ["Ga", 0.1663, 0.166, 0.055], ["Ga", 0.3329, 0.4994, 0.0551], ["Ga", 0.4991, 0.83, 0.0561], ["Ga", 0.5, 0.3346, 0.0557], ["Ga", 0.6668, 0.6656, 0.0557], ["Ga", 0.8344, 0.9995, 0.0561], ["Ga", 0.6685, 0.1688, 0.057], ["Ga", 0.8353, 0.5009, 0.0557], ["Ga", 0.0011, 0.8343, 0.0554], ["Ga", 0.0016, 0.3348, 0.0557], ["N", 0.0, 0.5, 0.0695], ["N", 0.1667, 0.8333, 0.0695], ["N", 0.0, 0.0, 0.0695], ["N", 0.1667, 0.3333, 0.0695], ["N", 0.3333, 0.6667, 0.0695], ["N", 0.3333, 0.1667, 0.0695], ["N", 0.5, 0.5, 0.0695], ["N", 0.6667, 0.8333, 0.0695], ["N", 0.5, 0.0, 0.0695], ["N", 0.6667, 0.3333, 0.0695], ["N", 0.8333, 0.6667, 0.0695], ["N", 0.8333, 0.1667, 0.0695], ["Ga", 0.0, 0.5, 0.1116], ["Ga", 0.1667, 0.8333, 0.1116], ["Ga", 0.0, 0.0, 0.1116], ["Ga", 0.1667, 0.3333, 0.1116], ["Ga", 0.3333, 0.6667, 0.1116], ["Ga", 0.3333, 0.1667, 0.1116], ["Ga", 0.5, 0.5, 0.1116], ["Ga", 0.6667, 0.8333, 0.1116], ["Ga", 0.5, 0.0, 0.1116], ["Ga", 0.6667, 0.3333, 0.1116], ["Ga", 0.8333, 0.6667, 0.1116], ["Ga", 0.8333, 0.1667, 0.1116], ["N", 0.1667, 0.6667, 0.1254], ["N", 0.3333, 1.0, 0.1254], ["N", 0.1667, 0.1667, 0.1254], ["N", 0.3333, 0.5, 0.1254], ["N", 0.5, 0.8333, 0.1254], ["N", 0.5, 0.3333, 0.1254], ["N", 0.6667, 0.6667, 0.1254], ["N", 0.8333, 1.0, 0.1254], ["N", 0.6667, 0.1667, 0.1254], ["N", 0.8333, 0.5, 0.1254], ["N", 0.0, 0.8333, 0.1254], ["N", 1.0, 0.3333, 0.1254], ["Ga", 0.1667, 0.6667, 0.1674], ["Ga", 0.3333, 1.0, 0.1674], ["Ga", 0.1667, 0.1667, 0.1674], ["Ga", 0.3333, 0.5, 0.1674], ["Ga", 0.5, 0.8333, 0.1674], ["Ga", 0.5, 0.3333, 0.1674], ["Ga", 0.6667, 0.6667, 0.1674], ["Ga", 0.8333, 1.0, 0.1674], ["Ga", 0.6667, 0.1667, 0.1674], ["Ga", 0.8333, 0.5, 0.1674], ["Ga", 0.0, 0.8333, 0.1674], ["Ga", 1.0, 0.3333, 0.1674], ["N", 0.0, 0.5, 0.1811], ["N", 0.1667, 0.8333, 0.1811], ["N", 0.0, 0.0, 0.1811], ["N", 0.1667, 0.3333, 0.1811], ["N", 0.3333, 0.6667, 0.1811], ["N", 0.3333, 0.1667, 0.1811], ["N", 0.5, 0.5, 0.1811], ["N", 0.6667, 0.8333, 0.1811], ["N", 0.5, 0.0, 0.1811], ["N", 0.6667, 0.3333, 0.1811], ["N", 0.8333, 0.6667, 0.1811], ["N", 0.8333, 0.1667, 0.1811], ["Ga", 0.0, 0.5, 0.2232], ["Ga", 0.1667, 0.8333, 0.2232], ["Ga", 0.0, 0.0, 0.2232], ["Ga", 0.1667, 0.3333, 0.2232], ["Ga", 0.3333, 0.6667, 0.2232], ["Ga", 0.3333, 0.1667, 0.2232], ["Ga", 0.5, 0.5, 0.2232], ["Ga", 0.6667, 0.8333, 0.2232], ["Ga", 0.5, 0.0, 0.2232], ["Ga", 0.6667, 0.3333, 0.2232], ["Ga", 0.8333, 0.6667, 0.2232], ["Ga", 0.8333, 0.1667, 0.2232], ["N", 0.1667, 0.6667, 0.2369], ["N", 0.3333, 1.0, 0.2369], ["N", 0.1667, 0.1667, 0.2369], ["N", 0.3333, 0.5, 0.2369], ["N", 0.5, 0.8333, 0.2369], ["N", 0.5, 0.3333, 0.2369], ["N", 0.6667, 0.6667, 0.2369], ["N", 0.8333, 1.0, 0.2369], ["N", 0.6667, 0.1667, 0.2369], ["N", 0.8333, 0.5, 0.2369], ["N", 0.0, 0.8333, 0.2369], ["N", 1.0, 0.3333, 0.2369], ["H", 0.3333, 1.0, 0.2589], ["H", 0.1667, 0.1667, 0.2589], ["H", 0.3333, 0.5, 0.2589], ["H", 0.5, 0.8333, 0.2589], ["H", 0.6667, 0.6667, 0.2589], ["H", 0.6667, 0.1667, 0.2589], ["H", 0.8333, 0.5, 0.2589], ["H", 0.0, 0.8333, 0.2589], ["H", 1.0, 0.3333, 0.2589], ["O", 0.6321, 0.4611, 0.81], ["O", 0.9468, 0.5341, 0.8174], ["O", 0.1525, 0.7093, 0.8522], ["O", 0.1756, 0.5268, 0.747], ["O", 0.7784, 0.2, 0.7157], ["O", 0.651, 0.6054, 0.7633], ["O", 0.7123, 0.5213, 0.8646], ["O", 0.6822, 0.3559, 0.9625], ["O", 0.5201, 0.1376, 0.8448], ["Ho", 0.9882, 0.5102, 0.8721], ["Al", 0.2914, 0.7991, 0.8811], ["O", 0.9935, 0.9937, 0.6426], ["Ho", 0.4826, 0.9639, 0.8136], ["O", 0.2639, 0.9487, 0.8823], ["O", 0.4278, 0.8356, 0.8542], ["Al", 0.9777, 0.1535, 0.9471], ["O", 0.8227, 0.2797, 0.8633], ["Ho", 0.0384, 0.0258, 0.801], ["Ho", 0.5056, 0.3602, 0.6716], ["O", 0.1747, 0.3167, 0.6424], ["O", 0.4088, 0.6181, 0.6893], ["O", 0.3777, 0.5499, 0.9019], ["Al", 0.7169, 0.8589, 0.8433], ["Ho", 0.9594, 0.4167, 0.7294], ["Al", 0.8159, 0.1435, 0.7905], ["O", 0.1631, 0.6448, 0.9043], ["O", 0.9359, 0.7414, 0.7009], ["O", 0.1034, 0.171, 0.7601], ["O", 0.4122, 0.4013, 0.8474], ["Ho", 0.5025, 0.7153, 0.9307], ["O", 0.7575, 0.9812, 0.8715], ["Al", 0.5897, 0.525, 0.8415], ["O", 0.9291, 0.002, 0.6969], ["Ho", 0.132, 0.152, 0.6757], ["Ho", 0.6061, 0.1506, 0.7463], ["O", 0.3399, 0.3236, 0.7038], ["O", 0.2041, 0.7742, 0.6997], ["O", 0.8346, 0.1577, 0.9633], ["Ho", 0.7252, 0.3354, 0.8287], ["O", 0.6786, 0.8299, 0.9615], ["O", 0.3382, 0.6578, 0.6396], ["O", 0.2016, 0.0212, 0.7058], ["Ho", 0.712, 0.2214, 0.6726], ["O", 0.4956, 0.5162, 0.9597], ["O", 0.1968, 0.8613, 0.9588], ["Ho", 0.3071, 0.7493, 0.7431], ["O", 0.1224, 0.0895, 0.8506], ["O", 0.2721, 0.7806, 0.7948], ["O", 0.7165, 0.7033, 0.9155], ["Ho", 0.7973, 0.2973, 0.9342], ["O", 0.1835, 0.8393, 0.6414], ["Al", 0.8124, 0.8082, 0.9461], ["O", 0.2581, 0.0752, 0.7879], ["O", 0.5266, 0.1742, 0.6958], ["Ho", 0.8856, 0.6761, 0.7818], ["O", 0.9712, 0.2252, 0.9139], ["Ho", 0.9689, 0.1862, 0.8646], ["Ho", 0.0142, 0.6552, 0.6632], ["Al", 0.1043, 0.8453, 0.7165], ["O", 0.0289, 0.489, 0.6419], ["O", 0.8656, 0.8509, 0.833], ["O", 0.1125, 0.8071, 0.7524], ["O", 0.8583, 0.6813, 0.6414], ["Ho", 0.4706, 0.5445, 0.7269], ["O", 0.1381, 0.2935, 0.9601], ["Ho", 0.1579, 0.3808, 0.7808], ["O", 0.3803, 0.1743, 0.9618], ["O", 0.9523, 0.1684, 0.8145], ["O", 0.9601, 0.9862, 0.956], ["O", 0.406, 0.9752, 0.7603], ["Ho", 0.5982, 0.0411, 0.8798], ["O", 0.8675, 0.6996, 0.9617], ["Ho", 0.3467, 0.1827, 0.8615], ["O", 0.5918, 0.1574, 0.9166], ["Ho", 0.9183, 0.1136, 0.732], ["O", 0.9318, 0.2883, 0.7669], ["O", 0.7354, 0.0235, 0.7609], ["O", 0.6466, 0.8085, 0.6445], ["Ho", 0.831, 0.8288, 0.6687], ["O", 0.5354, 0.2973, 0.7559], ["Al", 0.1384, 0.6436, 0.8169], ["O", 0.5369, 0.0296, 0.6454], ["Al", 0.4848, 0.6634, 0.6552], ["O", 0.5811, 0.6791, 0.8412], ["Al", 0.2191, 0.9029, 0.782], ["O", 0.1203, 0.4141, 0.8735], ["O", 0.4977, 0.5174, 0.6422], ["Ho", 0.3029, 0.1882, 0.7448], ["O", 0.6631, 0.9322, 0.8143], ["Ho", 0.0333, 0.6775, 0.9363], ["O", 0.6621, 0.3431, 0.6432], ["O", 0.33, 0.1612, 0.647], ["Al", 0.7894, 0.6155, 0.8963], ["Al", 0.8036, 0.566, 0.7126], ["O", 0.6459, 0.5494, 0.7005], ["O", 0.2071, 0.5277, 0.8165], ["Ho", 0.0542, 0.8604, 0.8558], ["Ho", 0.3582, 0.0256, 0.9272], ["O", 0.8859, 0.8716, 0.7704], ["O", 0.4339, 0.8693, 0.9095], ["O", 0.0041, 0.4843, 0.9576], ["O", 0.9652, 0.7454, 0.8944], ["Ho", 0.1892, 0.4749, 0.6697], ["O", 0.3749, 0.2198, 0.9051], ["O", 0.3745, 0.4051, 0.7684], ["O", 0.8377, 0.4923, 0.9107], ["O", 0.8601, 0.4673, 0.6914], ["O", 0.3195, 0.6376, 0.9579], ["Ho", 0.1804, 0.4593, 0.9252], ["Ho", 0.3406, 0.5533, 0.8556], ["Ho", 0.3472, 0.9883, 0.6707], ["O", 0.8567, 0.5353, 0.7461], ["O", 0.6771, 0.1792, 0.7955], ["O", 0.0745, 0.8311, 0.808], ["Ho", 0.5163, 0.3608, 0.937], ["Al", 0.5462, 0.4342, 0.7767], ["O", 0.0569, 0.3087, 0.6999], ["Ho", 0.6673, 0.8099, 0.7758], ["O", 0.4918, 0.7359, 0.7469]]}, "structure_after_r2scan": {"lattice_angstrom": [[9.567, 5.524, 0.0], [-9.567, 5.524, 0.0], [0.0, 0.0, 46.545]], "sites_fractional": [["Ga", 0.0039, 0.5014, 0.603], ["Ga", 0.1705, 0.8383, 0.6026], ["Ga", 0.0041, 0.0004, 0.6037], ["Ga", 0.1715, 0.3334, 0.6035], ["Ga", 0.3313, 0.6689, 0.6005], ["Ga", 0.3335, 0.168, 0.6062], ["Ga", 0.4996, 0.502, 0.6023], ["Ga", 0.6626, 0.831, 0.6037], ["Ga", 0.506, 0.0055, 0.6066], ["Ga", 0.6671, 0.3408, 0.6048], ["Ga", 0.8362, 0.6709, 0.6027], ["Ga", 0.8355, 0.1679, 0.5951], ["N", 0.1655, 0.6691, 0.5881], ["N", 0.3407, 0.0064, 0.5905], ["N", 0.1691, 0.1666, 0.5896], ["N", 0.3326, 0.5001, 0.588], ["N", 0.5027, 0.8398, 0.5895], ["N", 0.4982, 0.3336, 0.59], ["N", 0.6681, 0.6689, 0.5889], ["N", 0.8323, 0.9977, 0.5898], ["N", 0.6695, 0.1726, 0.59], ["N", 0.836, 0.502, 0.5897], ["N", 0.003, 0.8367, 0.5884], ["N", 0.0042, 0.3345, 0.5889], ["Ga", 0.1664, 0.6675, 0.5468], ["Ga", 0.3347, 0.0016, 0.5482], ["Ga", 0.1679, 0.1666, 0.5478], ["Ga", 0.3334, 0.4997, 0.5468], ["Ga", 0.5007, 0.8352, 0.5475], ["Ga", 0.4988, 0.3327, 0.5479], ["Ga", 0.6669, 0.6667, 0.5472], ["Ga", 0.8332, 0.9972, 0.5467], ["Ga", 0.6642, 0.1673, 0.5471], ["Ga", 0.8335, 0.5003, 0.5477], ["Ga", 0.0007, 0.8336, 0.5471], ["Ga", 0.003, 0.3359, 0.5464], ["N", 0.0, 0.5, 0.5333], ["N", 0.1667, 0.8333, 0.5333], ["N", 0.0, 0.0, 0.5333], ["N", 0.1667, 0.3333, 0.5333], ["N", 0.3333, 0.6667, 0.5333], ["N", 0.3333, 0.1667, 0.5333], ["N", 0.5, 0.5, 0.5333], ["N", 0.6667, 0.8333, 0.5333], ["N", 0.5, 0.0, 0.5333], ["N", 0.6667, 0.3333, 0.5333], ["N", 0.8333, 0.6667, 0.5333], ["N", 0.8333, 0.1667, 0.5333], ["Ga", 0.0, 0.5, 0.4912], ["Ga", 0.1667, 0.8333, 0.4912], ["Ga", 0.0, 0.0, 0.4912], ["Ga", 0.1667, 0.3333, 0.4912], ["Ga", 0.3333, 0.6667, 0.4912], ["Ga", 0.3333, 0.1667, 0.4912], ["Ga", 0.5, 0.5, 0.4912], ["Ga", 0.6667, 0.8333, 0.4912], ["Ga", 0.5, 0.0, 0.4912], ["Ga", 0.6667, 0.3333, 0.4912], ["Ga", 0.8333, 0.6667, 0.4912], ["Ga", 0.8333, 0.1667, 0.4912], ["N", 0.1667, 0.6667, 0.4775], ["N", 0.3333, 1.0, 0.4775], ["N", 0.1667, 0.1667, 0.4775], ["N", 0.3333, 0.5, 0.4775], ["N", 0.5, 0.8333, 0.4775], ["N", 0.5, 0.3333, 0.4775], ["N", 0.6667, 0.6667, 0.4775], ["N", 0.8333, 1.0, 0.4775], ["N", 0.6667, 0.1667, 0.4775], ["N", 0.8333, 0.5, 0.4775], ["N", 0.0, 0.8333, 0.4775], ["N", 1.0, 0.3333, 0.4775], ["Ga", 0.1667, 0.6667, 0.4354], ["Ga", 0.3333, 1.0, 0.4354], ["Ga", 0.1667, 0.1667, 0.4354], ["Ga", 0.3333, 0.5, 0.4354], ["Ga", 0.5, 0.8333, 0.4354], ["Ga", 0.5, 0.3333, 0.4354], ["Ga", 0.6667, 0.6667, 0.4354], ["Ga", 0.8333, 1.0, 0.4354], ["Ga", 0.6667, 0.1667, 0.4354], ["Ga", 0.8333, 0.5, 0.4354], ["Ga", 0.0, 0.8333, 0.4354], ["Ga", 1.0, 0.3333, 0.4354], ["N", 0.0, 0.5, 0.4217], ["N", 0.1667, 0.8333, 0.4217], ["N", 0.0, 0.0, 0.4217], ["N", 0.1667, 0.3333, 0.4217], ["N", 0.3333, 0.6667, 0.4217], ["N", 0.3333, 0.1667, 0.4217], ["N", 0.5, 0.5, 0.4217], ["N", 0.6667, 0.8333, 0.4217], ["N", 0.5, 0.0, 0.4217], ["N", 0.6667, 0.3333, 0.4217], ["N", 0.8333, 0.6667, 0.4217], ["N", 0.8333, 0.1667, 0.4217], ["Ga", 0.0, 0.5, 0.3796], ["Ga", 0.1667, 0.8333, 0.3796], ["Ga", 0.0, 0.0, 0.3796], ["Ga", 0.1667, 0.3333, 0.3796], ["Ga", 0.3333, 0.6667, 0.3796], ["Ga", 0.3333, 0.1667, 0.3796], ["Ga", 0.5, 0.5, 0.3796], ["Ga", 0.6667, 0.8333, 0.3796], ["Ga", 0.5, 0.0, 0.3796], ["Ga", 0.6667, 0.3333, 0.3796], ["Ga", 0.8333, 0.6667, 0.3796], ["Ga", 0.8333, 0.1667, 0.3796], ["N", 0.1667, 0.6667, 0.3659], ["N", 0.3333, 1.0, 0.3659], ["N", 0.1667, 0.1667, 0.3659], ["N", 0.3333, 0.5, 0.3659], ["N", 0.5, 0.8333, 0.3659], ["N", 0.5, 0.3333, 0.3659], ["N", 0.6667, 0.6667, 0.3659], ["N", 0.8333, 1.0, 0.3659], ["N", 0.6667, 0.1667, 0.3659], ["N", 0.8333, 0.5, 0.3659], ["N", 0.0, 0.8333, 0.3659], ["N", 1.0, 0.3333, 0.3659], ["H", 0.3333, 1.0, 0.3439], ["H", 0.1667, 0.1667, 0.3439], ["H", 0.3333, 0.5, 0.3439], ["H", 0.5, 0.8333, 0.3439], ["H", 0.6667, 0.6667, 0.3439], ["H", 0.6667, 0.1667, 0.3439], ["H", 0.8333, 0.5, 0.3439], ["H", 0.0, 0.8333, 0.3439], ["H", 1.0, 0.3333, 0.3439], ["Ga", 0.9973, 0.4932, 0.9973], ["Ga", 0.1679, 0.8344, 0.9976], ["Ga", 0.9943, 0.9937, 0.9982], ["Ga", 0.1624, 0.327, 0.9985], ["Ga", 0.3231, 0.6557, 0.9967], ["Ga", 0.3358, 0.1669, 0.9995], ["Ga", 0.4967, 0.501, 0.998], ["Ga", 0.6644, 0.8313, 0.0005], ["Ga", 0.4979, 0.9982, 0.0075], ["Ga", 0.6643, 0.3356, 0.0008], ["Ga", 0.8328, 0.6648, 0.0006], ["Ga", 0.8299, 0.1639, 0.0022], ["N", 0.1629, 0.6645, 0.0119], ["N", 0.3309, 0.9977, 0.0143], ["N", 0.1633, 0.1597, 0.0122], ["N", 0.3274, 0.4946, 0.013], ["N", 0.4936, 0.8269, 0.0126], ["N", 0.498, 0.3354, 0.0142], ["N", 0.6652, 0.6648, 0.0138], ["N", 0.8316, 0.9965, 0.0143], ["N", 0.664, 0.1664, 0.0148], ["N", 0.8356, 0.4998, 0.0136], ["N", 0.0019, 0.8343, 0.0131], ["N", 0.9987, 0.3316, 0.0139], ["Ga", 0.1659, 0.6661, 0.0543], ["Ga", 0.3306, 0.9996, 0.0564], ["Ga", 0.1657, 0.1658, 0.0548], ["Ga", 0.3325, 0.4988, 0.0548], ["Ga", 0.4987, 0.8298, 0.0559], ["Ga", 0.4996, 0.3344, 0.0555], ["Ga", 0.6662, 0.6652, 0.0554], ["Ga", 0.8339, 0.9992, 0.0559], ["Ga", 0.6679, 0.1685, 0.0569], ["Ga", 0.8349, 0.5007, 0.0554], ["Ga", 0.0006, 0.8341, 0.0551], ["Ga", 0.0012, 0.3347, 0.0555], ["N", 0.0, 0.5, 0.0695], ["N", 0.1667, 0.8333, 0.0695], ["N", 0.0, 0.0, 0.0695], ["N", 0.1667, 0.3333, 0.0695], ["N", 0.3333, 0.6667, 0.0695], ["N", 0.3333, 0.1667, 0.0695], ["N", 0.5, 0.5, 0.0695], ["N", 0.6667, 0.8333, 0.0695], ["N", 0.5, 0.0, 0.0695], ["N", 0.6667, 0.3333, 0.0695], ["N", 0.8333, 0.6667, 0.0695], ["N", 0.8333, 0.1667, 0.0695], ["Ga", 0.0, 0.5, 0.1116], ["Ga", 0.1667, 0.8333, 0.1116], ["Ga", 0.0, 0.0, 0.1116], ["Ga", 0.1667, 0.3333, 0.1116], ["Ga", 0.3333, 0.6667, 0.1116], ["Ga", 0.3333, 0.1667, 0.1116], ["Ga", 0.5, 0.5, 0.1116], ["Ga", 0.6667, 0.8333, 0.1116], ["Ga", 0.5, 0.0, 0.1116], ["Ga", 0.6667, 0.3333, 0.1116], ["Ga", 0.8333, 0.6667, 0.1116], ["Ga", 0.8333, 0.1667, 0.1116], ["N", 0.1667, 0.6667, 0.1254], ["N", 0.3333, 1.0, 0.1254], ["N", 0.1667, 0.1667, 0.1254], ["N", 0.3333, 0.5, 0.1254], ["N", 0.5, 0.8333, 0.1254], ["N", 0.5, 0.3333, 0.1254], ["N", 0.6667, 0.6667, 0.1254], ["N", 0.8333, 1.0, 0.1254], ["N", 0.6667, 0.1667, 0.1254], ["N", 0.8333, 0.5, 0.1254], ["N", 0.0, 0.8333, 0.1254], ["N", 1.0, 0.3333, 0.1254], ["Ga", 0.1667, 0.6667, 0.1674], ["Ga", 0.3333, 1.0, 0.1674], ["Ga", 0.1667, 0.1667, 0.1674], ["Ga", 0.3333, 0.5, 0.1674], ["Ga", 0.5, 0.8333, 0.1674], ["Ga", 0.5, 0.3333, 0.1674], ["Ga", 0.6667, 0.6667, 0.1674], ["Ga", 0.8333, 1.0, 0.1674], ["Ga", 0.6667, 0.1667, 0.1674], ["Ga", 0.8333, 0.5, 0.1674], ["Ga", 0.0, 0.8333, 0.1674], ["Ga", 1.0, 0.3333, 0.1674], ["N", 0.0, 0.5, 0.1811], ["N", 0.1667, 0.8333, 0.1811], ["N", 0.0, 0.0, 0.1811], ["N", 0.1667, 0.3333, 0.1811], ["N", 0.3333, 0.6667, 0.1811], ["N", 0.3333, 0.1667, 0.1811], ["N", 0.5, 0.5, 0.1811], ["N", 0.6667, 0.8333, 0.1811], ["N", 0.5, 0.0, 0.1811], ["N", 0.6667, 0.3333, 0.1811], ["N", 0.8333, 0.6667, 0.1811], ["N", 0.8333, 0.1667, 0.1811], ["Ga", 0.0, 0.5, 0.2232], ["Ga", 0.1667, 0.8333, 0.2232], ["Ga", 0.0, 0.0, 0.2232], ["Ga", 0.1667, 0.3333, 0.2232], ["Ga", 0.3333, 0.6667, 0.2232], ["Ga", 0.3333, 0.1667, 0.2232], ["Ga", 0.5, 0.5, 0.2232], ["Ga", 0.6667, 0.8333, 0.2232], ["Ga", 0.5, 0.0, 0.2232], ["Ga", 0.6667, 0.3333, 0.2232], ["Ga", 0.8333, 0.6667, 0.2232], ["Ga", 0.8333, 0.1667, 0.2232], ["N", 0.1667, 0.6667, 0.2369], ["N", 0.3333, 1.0, 0.2369], ["N", 0.1667, 0.1667, 0.2369], ["N", 0.3333, 0.5, 0.2369], ["N", 0.5, 0.8333, 0.2369], ["N", 0.5, 0.3333, 0.2369], ["N", 0.6667, 0.6667, 0.2369], ["N", 0.8333, 1.0, 0.2369], ["N", 0.6667, 0.1667, 0.2369], ["N", 0.8333, 0.5, 0.2369], ["N", 0.0, 0.8333, 0.2369], ["N", 1.0, 0.3333, 0.2369], ["H", 0.3333, 1.0, 0.2589], ["H", 0.1667, 0.1667, 0.2589], ["H", 0.3333, 0.5, 0.2589], ["H", 0.5, 0.8333, 0.2589], ["H", 0.6667, 0.6667, 0.2589], ["H", 0.6667, 0.1667, 0.2589], ["H", 0.8333, 0.5, 0.2589], ["H", 0.0, 0.8333, 0.2589], ["H", 1.0, 0.3333, 0.2589], ["O", 0.6192, 0.4688, 0.8106], ["O", 0.925, 0.5264, 0.8207], ["O", 0.1325, 0.7059, 0.8525], ["O", 0.1766, 0.5423, 0.7471], ["O", 0.7752, 0.2233, 0.7173], ["O", 0.6262, 0.6071, 0.7642], ["O", 0.6807, 0.4984, 0.8664], ["O", 0.6716, 0.3423, 0.9623], ["O", 0.4994, 0.1338, 0.8444], ["Ho", 0.9698, 0.5052, 0.8721], ["Al", 0.2716, 0.7939, 0.8806], ["O", 0.9929, 0.0006, 0.6426], ["Ho", 0.4677, 0.9587, 0.8118], ["O", 0.2403, 0.9415, 0.8828], ["O", 0.4083, 0.8399, 0.8536], ["Al", 0.9629, 0.1472, 0.9468], ["O", 0.7999, 0.2726, 0.8648], ["Ho", 0.0157, 0.0227, 0.8005], ["Ho", 0.4982, 0.3653, 0.6728], ["O", 0.1661, 0.3224, 0.6428], ["O", 0.3986, 0.609, 0.6878], ["O", 0.3552, 0.5386, 0.9025], ["Al", 0.686, 0.8406, 0.8422], ["Ho", 0.9584, 0.4417, 0.7302], ["Al", 0.8232, 0.1718, 0.7895], ["O", 0.146, 0.6383, 0.904], ["O", 0.9274, 0.7528, 0.7008], ["O", 0.0885, 0.1757, 0.7606], ["O", 0.3852, 0.3856, 0.8467], ["Ho", 0.4871, 0.7071, 0.9294], ["O", 0.7318, 0.976, 0.868], ["Al", 0.5638, 0.5136, 0.8435], ["O", 0.9262, 0.0214, 0.696], ["Ho", 0.132, 0.1605, 0.6754], ["Ho", 0.6049, 0.1656, 0.7488], ["O", 0.3263, 0.3216, 0.7039], ["O", 0.1937, 0.7772, 0.6986], ["O", 0.8223, 0.1547, 0.9633], ["Ho", 0.6997, 0.3295, 0.8315], ["O", 0.6622, 0.821, 0.9611], ["O", 0.3359, 0.6606, 0.639], ["O", 0.1962, 0.0282, 0.7045], ["Ho", 0.706, 0.2354, 0.6743], ["O", 0.491, 0.5045, 0.9591], ["O", 0.1837, 0.851, 0.9582], ["Ho", 0.3031, 0.7653, 0.7425], ["O", 0.095, 0.0753, 0.8504], ["O", 0.2509, 0.7802, 0.7954], ["O", 0.7018, 0.6984, 0.9152], ["Ho", 0.7812, 0.2855, 0.9325], ["O", 0.1783, 0.8441, 0.6416], ["Al", 0.797, 0.8016, 0.9458], ["O", 0.2352, 0.0657, 0.7876], ["O", 0.5188, 0.185, 0.6955], ["Ho", 0.8408, 0.6646, 0.787], ["O", 0.9506, 0.2128, 0.9135], ["Ho", 0.9435, 0.1779, 0.8646], ["Ho", 0.0065, 0.6626, 0.6637], ["Al", 0.0986, 0.8533, 0.7155], ["O", 0.0223, 0.4984, 0.6424], ["O", 0.8338, 0.828, 0.8323], ["O", 0.1231, 0.8233, 0.7504], ["O", 0.8545, 0.692, 0.6417], ["Ho", 0.4544, 0.5457, 0.7269], ["O", 0.1233, 0.2885, 0.9597], ["Ho", 0.1553, 0.394, 0.7801], ["O", 0.3695, 0.1649, 0.9616], ["O", 0.9367, 0.1672, 0.8149], ["O", 0.9458, 0.9802, 0.9559], ["O", 0.43, 0.9763, 0.7625], ["Ho", 0.5734, 0.0327, 0.8786], ["O", 0.8559, 0.6958, 0.9614], ["Ho", 0.321, 0.168, 0.8615], ["O", 0.5731, 0.148, 0.917], ["Ho", 0.9202, 0.1423, 0.7299], ["O", 0.9351, 0.3154, 0.7671], ["O", 0.7483, 0.0473, 0.7612], ["O", 0.6431, 0.8081, 0.6444], ["Ho", 0.8308, 0.8431, 0.6686], ["O", 0.5144, 0.295, 0.7582], ["Al", 0.1188, 0.6388, 0.8176], ["O", 0.5328, 0.0387, 0.6458], ["Al", 0.4802, 0.6611, 0.6547], ["O", 0.5527, 0.6638, 0.8478], ["Al", 0.1846, 0.8905, 0.784], ["O", 0.0965, 0.4051, 0.874], ["O", 0.4927, 0.5158, 0.6416], ["Ho", 0.2848, 0.1886, 0.7455], ["O", 0.618, 0.889, 0.8117], ["Ho", 0.0162, 0.6701, 0.9355], ["O", 0.6558, 0.3507, 0.6437], ["O", 0.3255, 0.1671, 0.6471], ["Al", 0.768, 0.6032, 0.8965], ["Al", 0.7947, 0.5792, 0.7138], ["O", 0.6324, 0.5519, 0.7019], ["O", 0.1908, 0.5263, 0.8171], ["Ho", 0.0283, 0.8506, 0.8554], ["Ho", 0.3407, 0.0162, 0.9266], ["O", 0.8703, 0.8628, 0.7711], ["O", 0.4157, 0.862, 0.909], ["O", 0.9944, 0.4818, 0.957], ["O", 0.944, 0.7299, 0.8933], ["Ho", 0.1826, 0.4833, 0.6694], ["O", 0.36, 0.2104, 0.9046], ["O", 0.3564, 0.4043, 0.7677], ["O", 0.8201, 0.4831, 0.9113], ["O", 0.8508, 0.4806, 0.6924], ["O", 0.3114, 0.6294, 0.9578], ["Ho", 0.1613, 0.4547, 0.9254], ["Ho", 0.315, 0.5363, 0.8566], ["Ho", 0.3418, 0.9966, 0.6703], ["O", 0.8474, 0.5521, 0.7478], ["O", 0.6744, 0.1865, 0.7969], ["O", 0.0431, 0.8187, 0.8082], ["Ho", 0.5059, 0.3455, 0.9366], ["Al", 0.5261, 0.4359, 0.7776], ["O", 0.0512, 0.3297, 0.7009], ["Ho", 0.6587, 0.826, 0.7708], ["O", 0.4866, 0.7464, 0.7414]]}, "definitions": "The barrier for holes is the channel's valence edge less the insulator's, and that for electrons is the insulator's conduction edge less the channel's. By our own rule, the glass's valence edge passes over one filled level for every 20 anions, which in oxides usually puts it 0.2 to 0.7 eV under the highest, and with nitrogen can put it further. Its conduction edge passes over up to as many empty levels that are spread over fewer than ten atoms.", "run_times": ["r²SCAN and HSE06 on the channel's crystal in our DFT code (4 atoms): 11 s on 16 vCPUs (Intel Xeon).", "melt, quench and vibrations of the glass with PET-MAD, 6 runs (100 atoms): 816 to 1,020 s each on 4 vCPUs (Intel Xeon).", "r²SCAN relaxation of the glass in our DFT code, 6 runs (100 atoms): 86 to 405 s each on 16 vCPUs (AMD EPYC).", "levels of the glass in our DFT code, once with HSE06 and twice with dielectric-dependent PBE0, 6 runs (100 atoms): 172 to 600 s each on 16 vCPUs (AMD EPYC, Intel Xeon).", "melt and quench of the insulator on the channel with PET-MAD, 10 runs (287 atoms): 659 to 1,986 s each on 16 vCPUs (AMD EPYC, Intel Xeon).", "r²SCAN relaxation of the stack in our DFT code, 10 runs (377 atoms): 459 to 1,254 s each on 16 vCPUs (AMD EPYC, Intel Xeon)."]}